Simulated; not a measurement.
{"formula": "Rb2SrMnI6", "space_group": "R-3", "property": "electric field gradients and quadrupole couplings", "method": {"name": "r²SCAN+U+rVV10 (U = 1.7 eV on Mn)", "program": "dft", "known_error": "In our tests on 74 crystals, none a known magnet or with a U, 83 quadrupole couplings lay typically 10% from the measured ones, but small ones can be far off, and in four salts with nearly degenerate d orbitals Fe's Mössbauer splittings were mostly 1.6 to 3 times too large."}, "notes": ["The gradients are for atoms at rest. Vzz is the tensor's principal value of largest size. A coupling is the size of eQVzz/h, for the isotope's tabulated quadrupole moment Q (Stone, IAEA, INDC(NDS)-0833, 2021).", "Spin–orbit coupling is left out, which can move the gradients at and beside I. In our tests it moved some heavy elements' by next to nothing, and Bi's in Bi₂Se₃ by over half.", "The gradients are those of the magnetic state, whose order, uneven filling of the orbitals or slight distortion can give a site a gradient or an asymmetry that the structure's symmetry forbids. Where it makes a site's atoms differ, the largest is given. An NQR line leaves out the hyperfine field of that order, which would split it.", "The remaining notes are on the crystal's structure and ground state.", "In our tests on five chlorides and bromides, the gap in r²SCAN with a U was up to 1.5 eV too narrow.", "With spin–orbit coupling a gap in r²SCAN+U+rVV10 is usually too narrow, so it needn't be nearer the real one than the gap without.", "r²SCAN+U+rVV10 can choose the wrong magnetic order, or give one to a crystal that really has none."], "caution": "The crystal's structure or ground state is in some doubt; see the notes after the results.", "structure": {"cell": {"a": 8.592, "c": 20.07}, "sites": [["Rb", "6c", 0, 0, 0.2634], ["Sr", "3a", 0, 0, 0], ["Mn", "3b", 0, 0, 0.5], ["I", "18f", 0.0232, 0.4316, 0.2483]], "relaxed_in": "r²SCAN+U+rVV10 (U = 1.7 eV on Mn)", "starting_structure": "a calculated one from the Alexandria database"}, "values": {"sites": {"Rb": {"Vzz_1e21_V_per_m2": 1.97, "asymmetry": 0.0, "isotope": "87Rb", "quadrupole_coupling_size_MHz": 6.37, "highest_NQR_line_MHz": 3.18}, "Sr": {"Vzz_1e21_V_per_m2": 1.55, "asymmetry": 0.0, "isotope": "87Sr", "quadrupole_coupling_size_MHz": 11.4, "highest_NQR_line_MHz": 1.9}, "Mn": {"Vzz_1e21_V_per_m2": 0.32, "asymmetry": 0.0, "isotope": "55Mn", "quadrupole_coupling_size_MHz": 2.56, "highest_NQR_line_MHz": 0.767}, "I": {"Vzz_1e21_V_per_m2": 21.0, "asymmetry": 0.05, "Vzz_axis": "towards a neighbouring Mn", "isotope": "127I", "quadrupole_coupling_size_MHz": 349, "highest_NQR_line_MHz": 105}}}, "ground_state": {"method": "r²SCAN+U+rVV10", "program": "dft", "energy_above_hull_meV_per_atom": 43, "magnetic_order": "antiferromagnetic"}, "notes_on_the_results": {"notes": ["Among the atoms of I, Vzz lies along 3 different directions.", "By Löwdin's projections, I's p orbital along the axis of Vzz holds 1.77 electrons, and the two across it 1.90 each on average. These counts move charge from anions to cations, so they compare only between sites with like neighbours, and to about 0.03 electron. In our tests an imbalance of under 0.2 electron followed the gradient poorly.", "The remaining notes are on the crystal's structure and ground state.", "The spins lie 8.3 Å or more apart and hardly couple, so they would be paramagnetic at all but the lowest temperatures.", "The ground state's band edges weren't searched for again with spin–orbit coupling, so its gap with that may be too wide."]}, "run_times": {"this_property": ["r²SCAN+U+rVV10 single point with electric field gradients (20 atoms, 49 k-points, spin-polarised): 38 s on 16 vCPUs (Intel Xeon).", "r²SCAN+U+rVV10 single point (20 atoms, 49 k-points, spin-polarised): 75 s on 16 vCPUs (Intel Xeon).", "Together these used 30 vCPU-minutes."]}}